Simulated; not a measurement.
{"formula": "AgCuPtO4", "space_group": "C2/m", "property": "band gap", "method": {"name": "HSE06, without phonons or spin–orbit coupling", "program": "dft", "known_error": "In our tests on nine magnetic oxides of copper, HSE06's gap was always wider than the measured one, by 1.4 eV on average."}, "notes": ["Whether the gap is direct is judged in the zone of the magnetic cell, which is twice as large as the crystal's primitive cell and folds its bands.", "HSE06 with spin–orbit coupling isn't set up here for magnets.", "Spin–orbit coupling, which is left out, may change this gap.", "The remaining notes are on the crystal's structure and ground state.", "r²SCAN binds monovalent Cu in oxides too weakly against divalent Cu and the metal, by about 0.1 eV for each Cu atom in our test against measurement. So it makes Cu₂O unstable against CuO and Cu, though the real one is stable.", "Without a U, r²SCAN can turn an insulating oxide or halide with moments into a metal.", "r²SCAN can give a metal moments that are too large, or that the real one lacks, and can choose the wrong order."], "caution": "The crystal's structure or ground state is in some doubt; see the notes after the results.", "values": {"band_gap_eV": 0.78, "gap_type": "indirect", "least_direct_gap_eV": 0.82, "band_gap_with_spin_orbit_eV": null}, "structure": {"cell": {"a": 10.533, "b": 6.314, "c": 5.823, "beta": 119.67}, "sites": [["Ag", "4i", 0.4107, 0, 0.6207], ["Cu", "2a", 0, 0, 0], ["Cu", "2c", 0, 0, 0.5], ["Pt", "4e", 0.25, 0.25, 0], ["O", "4i", 0.2229, 0, 0.1932], ["O", "4i", 0.274, 0, 0.8089], ["O", "8j", 0.0341, 0.2, 0.7651]], "relaxed_in": "r²SCAN", "starting_structure": "a calculated one from the Alexandria database"}, "ground_state": {"method": "r²SCAN", "program": "dft", "energy_above_hull_meV_per_atom": 12, "band_gap_eV": 0.0, "band_gap_with_spin_orbit_eV": 0.0, "magnetic_order": "antiferromagnetic"}, "notes_on_the_results": {"notes": ["The structure was relaxed as a metal's, since r²SCAN leaves it no gap.", "The remaining notes are on the crystal's structure and ground state.", "The crystal's relaxation began in space group Imma with 14 atoms in the primitive cell, and didn't keep that symmetry.", "Against the structure on which the magnetic orders were first compared, the lowest one's relaxation strains the crystal by up to 3.4% and shifts atoms by up to 0.24 Å."]}, "run_times": {"this_property": ["HSE06 single point with band energies, 3 runs (28 atoms, 50 k-points, spin-polarised): from 88 s (bands at 5 k-points) to 2.1 min (bands at 8 k-points) on 32 vCPUs (AMD EPYC), summing to 5.7 min.", "PBEsol+U single point, 6 runs (28 atoms, 15 k-points, spin-polarised): 16 to 26 s each on 4 vCPUs (AMD EPYC), summing to 2.2 min.", "PBEsol+U search for the lowest filling of the orbitals (28 atoms, 15 k-points, spin-polarised, light settings): 2.6 min on 4 vCPUs (AMD EPYC).", "HSE06 single point with band energies (28 atoms, 50 k-points, bands at 8 k-points, spin-polarised): 9.6 min on 32 vCPUs (AMD EPYC).", "Together these used 8.4 vCPU-hours."]}}